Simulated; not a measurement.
{"formula": "Na2ScPuO6", "space_group": "R-3", "property": "magnetic ground state among collinear orders", "method": {"name": "r²SCAN+U (U = 1 eV on Pu)", "program": "dft", "known_error": "Our tests don't give its error for the magnetic order of a compound of Np or Pu, and it can choose the wrong order, or give one to a crystal that really has none."}, "notes": ["The moments are spins alone, and a site's is that within a sphere whose radius is about 0.4 of its atom's shortest bond.", "The values with spin–orbit coupling rest on a further run, with no atom moved and the spins started along c. All the others leave it out. A small change in an actinide's spin doesn't show that the coupling matters little.", "The moments on plutonium are the spins alone, without the orbital moment, which opposes the spin and is usually as large or larger. The real moments on plutonium, and their order, may be quite different, or they may vanish.", "With spin–orbit coupling a gap in r²SCAN+U is usually too narrow, so it needn't be nearer the real one than the gap without."], "caution": "Some of these results are doubtful; see the notes after them.", "values": {"magnetic_order": "antiferromagnetic", "kind_of_order_is_decided_in_this_method": true, "net_moment_μB_per_formula_unit": 0.0, "site_moments_μB": {"Pu": [1.23, -1.23], "O": [0.07, -0.07]}, "with_spin_orbit": {"sizes_of_spin_moments_μB": {"Pu": 1.12}}, "without_it_on_the_same_k_points": {"sizes_of_spin_moments_μB": {"Pu": 1.23}}, "list_of_orders": [{"order": "the ground state's order (spins opposed in 2/3 of the Pu–Pu pairs at 5.62 Å and 1/3 at 5.66 Å)", "energy_meV_per_magnetic_atom": -2.1}, {"order": "spins opposed in none of the Pu–Pu pairs at 5.62 Å and all at 5.66 Å", "energy_meV_per_magnetic_atom": -2.0}, {"order": "parallel spins", "energy_meV_per_magnetic_atom": 0}, {"order": "spins opposed in 2/3 of the Pu–Pu pairs at 5.62 Å and 2/3 at 5.66 Å", "energy_meV_per_magnetic_atom": 0.5}]}, "structure": {"cell": {"a": 5.623, "c": 13.896}, "sites": [["Na", "6c", 0, 0, 0.2533], ["Sc", "3a", 0, 0, 0], ["Pu", "3b", 0, 0, 0.5], ["O", "18f", 0.0105, 0.424, 0.2488]], "relaxed_in": "r²SCAN+U (U = 1 eV on Pu)", "starting_structure": "a calculated one from the Alexandria database"}, "ground_state": {"method": "r²SCAN+U", "program": "dft", "energy_above_hull_meV_per_atom": 50}, "notes_on_the_results": {"notes": ["By their coarse meshes of k-points, the list's energies can be several meV off.", "Spins are opposed in 2/3 of the Pu–Pu pairs at 5.62 Å and in 1/3 at 5.66 Å. The spins form alternating (101) layers, 4.6 Å apart.", "This is the lowest state found from five collinear starts. The list's distances and energies, per Pu, are from rougher runs with fewer k-points, on the structure relaxed from parallel spins. With the full k-points, and relaxed only where that promised a gain, this state lies 2.1 meV per Pu below parallel spins. Relaxing this order promised next to no gain, so its structure is the one to which the parallel start relaxed. The list leaves out the state without moments, which lies at +955.", "The electrons with a U may settle in several states, and this is the lowest that a search found in this cell."]}}